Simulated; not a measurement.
{"formula": "V2RuSi", "space_group": "Ama2", "property": "Mössbauer parameters", "of": {"nucleus": "99Ru"}, "method": {"name": "r²SCAN", "program": "dft", "known_error": "In our tests its isomer shifts missed 11 measured ones by 0.06 mm/s on average, of a range of 1.9."}, "notes": ["The parameters are for atoms at rest. Velocities are for the γ ray of 89.4 keV. The coupling is eQVzz, for the excited level's tabulated quadrupole moment Q of +231 mb (Stone, IAEA, INDC(NDS)-0833, 2021).", "The isomer shift is against Ru metal, from the density at the nucleus by a straight line that is fitted to the measured shifts of 11 sites. Four of those are complex ions, which we calculated in salts of our own choice. We haven't compared this nucleus's calculated couplings with measured ones."], "structure": {"cell": {"a": 4.597, "b": 6.676, "c": 6.642}, "sites": [["V", "4a", 0, 0, 0], ["V", "4b", 0.25, 0.117, 0.3747], ["Ru", "4b", 0.25, 0.3679, 0.123], ["Si", "4b", 0.25, 0.25, 0.7454]], "relaxed_in": "r²SCAN", "starting_structure": "a guess, made by putting other elements into another crystal's structure, and relaxing or resizing it with learned potentials"}, "values": {"sites": {"Ru": {"isomer_shift_mm_per_s": -0.13, "quadrupole_coupling_mm_per_s": 0.53, "Vzz_1e21_V_per_m2": 6.82, "asymmetry": 0.2, "Vzz_axis": "towards a neighbouring V"}}}, "ground_state": {"method": "r²SCAN", "program": "dft", "energy_above_hull_meV_per_atom": 12, "magnetic_order": "none"}, "notes_on_the_results": {"notes": ["By Löwdin's projections, Ru's d orbitals hold 7.40 electrons, and dxy + dx²−y² − (dxz + dyz)/2 − dz² is +0.08, with z along the axis of Vzz. These counts move charge from anions to cations, so they compare only between sites with like neighbours, and to about 0.03 electron. A positive imbalance makes Vzz more positive, but uneven p orbitals, which aren't counted, often outweigh it."]}, "run_times": {"this_property": ["r²SCAN single point with electric field gradients, 2 runs (8 atoms): 16 s (1,764 k-points) and 32 s (3,888 k-points) on 16 vCPUs (AMD EPYC).", "r²SCAN single point (8 atoms, 864 k-points): 47 s on 4 vCPUs (AMD EPYC).", "Together these used 16 vCPU-minutes."]}}